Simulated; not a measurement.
{"formula": "SrTiV2O8", "space_group": "P-3m1", "property": "spin–orbit splittings at the band edges", "method": {"name": "r²SCAN with spin–orbit coupling", "program": "dft", "known_error": "In our tests on 11 semiconductors with no atom heavier than tellurium, r²SCAN's split-off energies were typically 5% under the measured ones (in Carrier and Wei, arXiv:cond-mat/0403409), while its gaps are usually too narrow, and its spin splittings have had only one test against measurement (Sakano et al., arXiv:1205.3005)."}, "notes": ["The bands, and so the gap, were made self-consistent with spin–orbit coupling, with no atom moved.", "The crystal has an inversion, which with time reversal keeps every level twofold, so no band's spins are split.", "The remaining notes are on the crystal's structure and ground state.", "In our tests on thirteen oxides of pentavalent V, the gap in r²SCAN was from 13% narrower than the measured one to 30% wider, and more often wider."], "caution": "The crystal's structure or ground state is in some doubt; see the notes after the results.", "values": {"r²SCAN_gap_without_the_coupling_eV": 2.67, "r²SCAN_gap_with_the_coupling_eV": 2.66, "valence_top_at": "Γ", "conduction_bottom_at": "Γ", "valence_spin_splitting_meV": 0, "valence_spin_splitting_coefficient_α_eV_Å": 0, "conduction_spin_splitting_meV": 0, "conduction_spin_splitting_coefficient_α_eV_Å": 0}, "structure": {"cell": {"a": 5.493, "c": 6.694}, "sites": [["Sr", "1a", 0, 0, 0], ["Ti", "1b", 0, 0, 0.5], ["V", "2d", "1/3", "2/3", 0.2431], ["O", "2d", "1/3", "2/3", 0.9987], ["O", "6i", 0.1599, 0.8401, 0.3207]], "relaxed_in": "r²SCAN", "starting_structure": "a calculated one from the Alexandria database"}, "ground_state": {"method": "r²SCAN", "program": "dft", "energy_above_hull_meV_per_atom": 17, "magnetic_order": "none"}, "notes_on_the_results": {"notes": ["Without the coupling, neither edge is a threefold level that lies clear of the other bands, so no split-off energy is given.", "The remaining notes are on the crystal's structure and ground state.", "The crystal lies 17 meV per atom above another structure of this formula, one built by analogy with a form of SrTiP₂O₈, in space group C2/c."]}, "run_times": {"this_property": ["r²SCAN+SOC single point with band energies (12 atoms, 72 k-points, with a search for the band edges over many further k-points): 8 s on 16 vCPUs (AMD EPYC)."]}}